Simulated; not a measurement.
{"formula": "LiBr·H2O", "space_group": "Cmcm", "property": "a calculation that gave no result", "of": {"calculation": "a search for hops corrected by DFT", "settings": {"ion": "H", "by": "interstitial", "charge": 1, "directions": 1}}, "method": {"name": "a search for hops corrected by DFT, for the crystal as relaxed in r²SCAN", "program": "UPET 0.3.1, and the DFT code"}, "notes": ["The remaining notes are on the crystal's structure and ground state.", "The gap in r²SCAN is typically 20 to 30% too narrow, by our tests."], "structure": {"cell": {"a": 8.062, "b": 7.97, "c": 7.898}, "sites": [["Li", "4a", 0, 0, 0], ["Li", "4c", 0, 0.3068, 0.25], ["O", "8f", 0, 0.2573, -0.0013], ["H", "16h", 0.0946, 0.3056, 0.5614], ["Br", "8g", 0.2432, 0.0258, 0.25]], "relaxed_in": "r²SCAN", "starting_structure": "a measured one from the Crystallography Open Database"}, "ground_state": {"method": "r²SCAN", "program": "dft", "energy_above_hull_meV_per_atom": 0, "magnetic_order": "none"}, "notes_on_the_results": {"notes": ["No barrier is given for interstitial H⁺, since one candidate hop's saddle wasn't reached or wasn't sought, and the learned potential's rough energy halfway along it, 0.20 eV in this supercell, leaves open that this hop gives a lower path, once 0.05 eV is allowed for that energy's error. The search ran in the learned potential PET-MAD, in a supercell of 80 atoms that repeats every 11.2 Å, with the crystal's lattice held. The interstitial is made by adding H⁺, against a uniform background charge. That sets only the whole cell's charge, and a real interstitial may take another. As the potential relaxes it, without DFT, the interstitial can rest in several forms. Form A is at (0.06, 0.18, 0.64), with 1 O at 1.01 Å, 1 Br at 2.19 Å and 2 H at 1.58 to 1.65 Å. Form B, which is 0.06 eV higher, is at (0.25, 0.50, 0.00), with 2 Br at 1.73 Å, 1 Li at 2.45 Å and 2 H at 2.25 Å. Form C, which is 0.06 eV higher, is at (0.25, 0.23, 0.75), with 2 Br at 1.68 to 1.78 Å, 1 Li at 2.46 Å and 2 H at 2.24 Å. Form D, which is 0.07 eV higher, is at (0.07, 0.39, 0.05), with 1 O at 1.02 Å, 1 Br at 2.13 Å and 2 H at 1.56 to 1.67 Å. In r²SCAN, with the potential's correction for the cell's size, form A is the lowest, and form D is 0.08 eV higher, form C is 0.09 eV higher and form B is 0.10 eV higher. Energies are counted from the interstitial's lowest form, and the potential's values, with the same correction for the cell's size, are in brackets. Those values, all of the potential's other figures below and the lengths of the hops come from structures that the potential relaxed and DFT didn't. The interstitial's hops calculated in r²SCAN are one from form A to form B, in which 2 atoms move, but not in step, by 2.03 and 1.70 Å, with its saddle at 0.32 eV (0.29); one from form A to form B, in which 2 atoms move together, by 2.04 and 1.20 Å, at 0.32 eV (0.28); one from form C to form B, of 2.68 Å along ⟨011⟩, at 0.37 eV (0.33); one from form A to form B, of 2.38 Å, at 0.38 eV (0.33). The potential's own energies, on structures that it relaxed and DFT didn't, give 0.33 eV. Taken as they stand, DFT's give a path along c at 0.37 eV, which includes −0.01 eV for the cell's size, from structures that the potential relaxed and DFT didn't. That figure is at best an upper limit, and doesn't count as a value. For such a defect a potential can be much farther from DFT than for a simple ion in a salt. In the supercell the potential has 0.33 eV for the saddle that limits its own easiest path, and on the same structures, with no atom moved, a second potential, PET-OMat, has 0.39 eV."]}, "run_times": {"this_calculation": ["The learned potential PET-MAD, relaxations and nudged elastic bands for an interstitial's hops, then single points of the smaller cell in PET-OMat (81 atoms, at least 24 paths, minima and saddles relaxed again with 321 atoms): 3.1 h on 16 vCPUs (AMD EPYC).", "The learned potential PET-MAD, finite-difference Hessian to precondition DFT's steps, 8 runs (81 atoms): 96 s to 1.8 min each on 4 vCPUs (AMD EPYC), summing to 14 min.", "r²SCAN single point, 16 runs (81 atoms, 1 k-point, spin-polarised, charged cell): 21 to 32 s each on 4 vCPUs (AMD EPYC), summing to 7.2 min.", "Together these used 51 vCPU-hours."]}}